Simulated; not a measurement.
{"formula": "Cs4Mg3F10", "space_group": "Cmce", "property": "large polarons", "method": {"name": "r²SCAN, by Fröhlich's model and Feynman's solution of it, from the band masses, the Born charges and the vibrations at Γ", "program": "dft", "known_error": "In our tests on six simple semiconductors and halides, the electrons' coupling lay within 20% of the value that follows from measurements in five (listed by Devreese, arXiv:cond-mat/0004497) and was half of it in CuCl (whose measured phonon we took from memory), and holes, edges of d or f bands and compounds of Pb, Bi or Po weren't tested."}, "notes": ["Masses are in electron masses, at the polar phonons' energy from each band edge, and α is the Fröhlich coupling. The model leaves out short-range forces, which can trap a carrier whatever its α.", "Here k is in the reciprocal vectors of the cell that is given.", "The remaining notes are on the crystal's structure and ground state.", "The gap of a halide in r²SCAN is typically 25 to 35% too narrow, by our tests."], "caution": "Some of these results are doubtful; see the notes after them.", "values": {"electron_frohlich_coupling": 4.92, "electron_polaron_binding_meV": 167, "electron_polaron_mass_m_e": 1.9, "hole_frohlich_coupling": 21.9, "hole_polaron_binding_meV": null, "hole_polaron_mass_m_e": null, "mean_longitudinal_polar_phonon_meV": 32}, "structure": {"cell": {"a": 6.127, "b": 14.559, "c": 13.628}, "sites": [["Cs", "8f", 0, 0.0509, 0.3612], ["Cs", "8f", 0, 0.246, 0.1071], ["Mg", "4a", 0, 0, 0], ["Mg", "8f", 0, 0.1166, 0.8427], ["F", "8e", 0.25, 0.3902, 0.25], ["F", "8f", 0, 0.0257, 0.1428], ["F", "8f", 0, 0.2478, 0.8518], ["F", "16g", 0.2101, 0.0962, 0.96]], "relaxed_in": "r²SCAN", "starting_structure": "a measured one from the Crystallography Open Database"}, "ground_state": {"method": "r²SCAN", "program": "dft", "energy_above_hull_meV_per_atom": 0, "magnetic_order": "none"}, "notes_on_the_results": {"notes": ["ε∞ is 2.19 and ε₀ is 7.43, and 1/ε∞ − 1/ε₀, as a mean over directions, is 0.321. The longitudinal polar modes that screen most lie between 16 and 66 meV. One mean stands for them only roughly.", "Electrons, at Γ: the conductivity mass is 0.49, and α uses ⟨√m⟩² = 0.49. Summed over the polar modes, α is 4.92, and with a mean phonon of 32 meV the length √(ħ/2mω) is 15.7 Å. The polaron is bound by 167 meV, and its mass is 1.9.", "Holes, at the zone-boundary point k = (0, 1, 0): the conductivity mass is 4.7, and α uses ⟨√m⟩² = 9.0, over 4 bands. Summed over the polar modes, α is 21.91, and with a mean phonon of 31 meV the length √(ħ/2mω) is 3.7 Å. The polaron is bound by 1650 meV, and its mass is 130000. With the band's anisotropy, the coupling is taken to add to the polaron's mass as α = 34.50 would in a round band. The bands' mixing, which is left out, would make the polaron heavier. By direction and band, the masses run from about 1.5 to 130 or more, so one mass stands for them only roughly. The polaron's binding and mass count as no value, since so strongly coupled a carrier may well trap itself and hop, which a large polaron's model doesn't describe. At Γ the valence bands are within 0.03 eV of this edge, which a parabola with that conductivity mass wouldn't be, so the holes' values are rough."]}, "run_times": {"this_property": ["r²SCAN DFPT Γ-point phonons, permittivity and Born charges with their ground state (34 atoms, 16 k-points, further k-points of its own for the field's response): 95 s on 16 vCPUs (AMD EPYC).", "r²SCAN single point with band energies, 4 runs (34 atoms, 16 k-points): from 7 s to 15 s (both of those: bands at 8 k-points) on 16 vCPUs, summing to 51 s.", "Together these used 39 vCPU-minutes."]}}